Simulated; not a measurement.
{"material": "amorphous Sn₃₈Ga₃₁Zn₂₃In₈ oxide", "family": "amorphous oxide semiconductors", "design": {"base": "Sn", "second": "Ga", "second_percent": 31, "third": "Zn", "third_percent": 23, "fourth": "In", "fourth_percent": 8}, "nominal_atomic_percent": {"Ga": 12.04, "In": 3.11, "O": 61.17, "Sn": 14.76, "Zn": 8.93}, "method": "One cell of this glass, which learned potentials quenched from the melt and DFT then relaxed. One cell's values scatter about the glass's. Springs kept the hot anions from pairing. So fast a quench leaves more disorder than a real glass has, and the composition may really crystallise or unmix. VASP then calculated the cells in r²SCAN+rVV10 at one k-point, without spin. A cell counts as relaxed if no force is over 0.15 eV/Å. A learned potential proposes how the ions follow a strain or a field, and directions in which it slides are pinned. That can leave one cell's modulus a fifth too high. The moduli are Voigt's averages, an upper bound. Neighbours are counted within 1.32 times the cation's usual distance to its three nearest anions, and their means are over the cations. The mean bond length averages each kind of bond's median. The formation energy is from the elements' crystals and molecules, whose runs had their own cutoff and k-meshes, with no correction. The electrons' responses are plain r²SCAN's. The spectrum is of independent electrons on a finer mesh, with the empty bands raised by HSE06's shift. Tauc's line is fitted where α is 30,000 to 200,000 per cm, and no gap is given where it ends well below the cells' lowest transitions. The index is at 633 nm, from ε∞ in a finite field, with that spectrum's dispersion.", "check_against_measurements": {"summary": "Against measurements on dense films and bulk glasses of oxides and oxynitrides, this method's mean error, and its root-mean-square error in a change, were: density 1% low and 5% (45 cases); Young's modulus 18% low and 21% (29 cases); index 1% high and 3% (34 cases); dielectric constant κ 3% low and 37% (76 cases); Tauc gap 13% low and 23% (31 cases, and 1 with no value). Over amorphous materials of all sorts, they were 1% high and 2% for 50 bond lengths, and 1% high and 13% for 53 coordination numbers. No formation energy or thermal conductivity was compared.", "properties": {"density": {"bar": "met", "least_change_taken_as_resolved": "12%"}, "Young's modulus": {"bar": "missed, with an error in a change of 21% (23% among films), against a bar of 11% and 64% for predicting no change", "least_change_taken_as_resolved": "26%"}, "refractive index": {"bar": "missed, with an error in a change of 4.1% among films, against a bar of 3.5% and 19% for predicting no change", "least_change_taken_as_resolved": "7%"}, "dielectric constant κ": {"bar": "missed, with an error in a change of 37% (45% among films), against a bar of 15% and 90% for predicting no change", "least_change_taken_as_resolved": "57%"}, "mean bond length": {"bar": "missed, with an error in a change of 2.7% among films, against a bar of 2% and 22% for predicting no change", "least_change_taken_as_resolved": "4%"}, "mean coordination number": {"bar": "missed, with an error in a change of 13% (15% among films), against a bar of 10% and 69% for predicting no change", "least_change_taken_as_resolved": "17%"}}}, "atoms_in_the_cell": {"Ga": 13, "In": 3, "O": 63, "Sn": 15, "Zn": 9}, "density_g_per_cm3": 5.954, "youngs_modulus_gpa": 109.598, "mean_coordination": 5.075, "mean_bond_length_angstrom": 2.011, "formation_energy_ev_per_atom": -1.806, "bulk_modulus_gpa": 102.308, "shear_modulus_gpa": 41.468, "failures": [], "structure_from_the_learned_potential": {"cubic_cell_side_angstrom": 10.906, "positions_angstrom": {"Ga": [[4.896, 9.401, 10.033], [1.194, 5.053, 9.051], [7.054, 1.2, 6.242], [2.707, 6.935, 0.682], [6.32, 8.3, 5.177], [9.755, 4.244, 1.695], [7.82, 4.76, 10.071], [6.302, 6.439, 8.022], [10.489, 0.506, 6.178], [1.122, 2.24, 10.87], [1.954, 8.277, 3.308], [7.069, 9.365, 8.067], [9.625, 5.621, 7.578]], "In": [[4.251, 4.292, 10.367], [9.815, 3.173, 4.966], [0.749, 10.042, 1.027]], "O": [[5.208, 2.299, 10.522], [0.783, 9.641, 9.841], [0.444, 3.372, 1.317], [1.577, 8.216, 1.49], [3.694, 3.667, 8.401], [6.561, 2.571, 5.032], [9.632, 9.006, 0.364], [0.849, 7.478, 4.455], [7.173, 10.285, 6.43], [1.77, 8.887, 7.233], [2.414, 1.113, 9.941], [10.065, 6.822, 6.274], [8.064, 5.871, 8.481], [9.2, 2.864, 2.92], [6.122, 6.626, 4.31], [6.249, 8.015, 9.253], [5.935, 1.684, 7.719], [10.081, 3.938, 7.069], [1.979, 0.791, 1.548], [6.347, 10.463, 9.39], [8.011, 0.117, 3.066], [10.579, 10.888, 2.641], [4.753, 10.402, 0.697], [8.047, 6.49, 0.184], [10.872, 0.594, 8.027], [5.248, 4.256, 3.592], [3.776, 8.105, 3.377], [8.845, 7.947, 3.722], [5.981, 5.331, 9.848], [9.87, 5.985, 2.216], [3.283, 5.757, 5.031], [7.186, 7.774, 6.745], [1.786, 5.526, 7.326], [8.603, 3.707, 0.426], [0.289, 4.644, 4.368], [8.584, 0.817, 8.954], [10.407, 0.98, 0.106], [2.969, 3.132, 0.62], [4.964, 1.186, 2.509], [10.066, 9.797, 5.586], [3.714, 3.303, 5.85], [2.666, 2.764, 3.504], [7.475, 0.834, 0.664], [4.533, 0.826, 5.352], [8.582, 4.947, 4.832], [5.911, 9.633, 3.851], [0.369, 1.653, 5.013], [4.185, 7.835, 10.885], [5.896, 4.994, 6.76], [8.919, 1.702, 6.393], [6.842, 8.597, 1.344], [2.611, 5.882, 2.266], [2.433, 0.892, 7.042], [0.45, 3.271, 9.377], [2.447, 5.594, 10.316], [7.852, 3.184, 8.953], [3.773, 9.848, 8.711], [8.92, 8.897, 8.526], [5.13, 5.781, 1.443], [4.669, 8.737, 5.988], [4.397, 6.655, 7.98], [10.596, 6.129, 9.109], [2.201, 10.111, 3.917]], "Sn": [[4.612, 2.408, 4.091], [9.137, 1.24, 1.785], [10.08, 6.362, 4.181], [9.785, 10.322, 9.676], [6.374, 10.464, 2.014], [3.781, 1.265, 0.721], [6.66, 4.696, 4.964], [4.371, 6.161, 3.307], [6.813, 1.508, 9.678], [3.776, 5.116, 6.912], [9.696, 2.464, 8.363], [6.079, 7.042, 0.25], [4.047, 9.93, 4.568], [1.917, 10.564, 8.478], [4.012, 1.941, 7.308]], "Zn": [[1.406, 1.032, 3.473], [9.378, 9.804, 3.798], [1.142, 7.286, 6.435], [8.659, 7.702, 1.756], [2.048, 4.061, 2.088], [9.104, 8.503, 6.541], [2.06, 4.184, 4.793], [3.586, 8.298, 7.524], [9.369, 7.414, 9.939]]}}, "structure_relaxed_by_dft": {"cubic_cell_side_angstrom": 10.888, "positions_angstrom": {"Ga": [[4.893, 9.386, 10.005], [1.199, 5.026, 9.033], [7.044, 1.189, 6.212], [2.697, 6.92, 0.68], [6.346, 8.298, 5.155], [9.734, 4.249, 1.711], [7.804, 4.75, 10.062], [6.297, 6.426, 8.003], [10.497, 0.51, 6.161], [1.123, 2.229, 10.863], [1.945, 8.263, 3.296], [7.059, 9.339, 8.042], [9.615, 5.605, 7.569]], "In": [[4.247, 4.279, 10.35], [9.792, 3.17, 4.96], [0.738, 10.026, 1.03]], "O": [[5.203, 2.296, 10.506], [0.782, 9.621, 9.828], [0.434, 3.358, 1.338], [1.563, 8.203, 1.476], [3.677, 3.648, 8.394], [6.557, 2.571, 5.01], [9.605, 8.995, 0.371], [0.842, 7.46, 4.446], [7.165, 10.25, 6.392], [1.757, 8.87, 7.216], [2.424, 1.105, 9.909], [10.052, 6.808, 6.268], [8.057, 5.86, 8.477], [9.156, 2.874, 2.934], [6.121, 6.611, 4.303], [6.235, 8.001, 9.242], [5.93, 1.686, 7.699], [10.077, 3.919, 7.053], [1.969, 0.792, 1.531], [6.341, 10.451, 9.364], [7.985, 0.147, 3.071], [10.549, 10.883, 2.634], [4.74, 10.383, 0.694], [8.03, 6.471, 0.197], [10.861, 0.594, 8.023], [5.236, 4.249, 3.58], [3.772, 8.094, 3.365], [8.786, 7.943, 3.752], [5.967, 5.319, 9.832], [9.844, 6.001, 2.217], [3.281, 5.742, 5.027], [7.181, 7.747, 6.742], [1.787, 5.5, 7.301], [8.581, 3.687, 0.44], [0.28, 4.642, 4.35], [8.566, 0.805, 8.921], [10.381, 0.986, 0.097], [2.956, 3.127, 0.621], [4.956, 1.195, 2.499], [10.07, 9.781, 5.57], [3.715, 3.282, 5.848], [2.666, 2.758, 3.503], [7.467, 0.828, 0.65], [4.542, 0.815, 5.352], [8.568, 4.949, 4.831], [5.898, 9.624, 3.827], [0.388, 1.675, 5.003], [4.171, 7.826, 10.866], [5.893, 4.973, 6.747], [8.909, 1.69, 6.374], [6.828, 8.593, 1.341], [2.6, 5.877, 2.271], [2.408, 0.891, 7.012], [0.447, 3.259, 9.368], [2.447, 5.577, 10.297], [7.848, 3.182, 8.933], [3.776, 9.846, 8.673], [8.912, 8.877, 8.516], [5.122, 5.776, 1.447], [4.676, 8.718, 5.976], [4.386, 6.636, 7.972], [10.588, 6.117, 9.103], [2.189, 10.1, 3.908]], "Sn": [[4.605, 2.401, 4.089], [9.116, 1.26, 1.78], [10.048, 6.361, 4.188], [9.767, 10.304, 9.661], [6.361, 10.462, 2.007], [3.774, 1.264, 0.715], [6.65, 4.688, 4.948], [4.364, 6.151, 3.31], [6.808, 1.511, 9.653], [3.775, 5.094, 6.901], [9.686, 2.45, 8.351], [6.067, 7.035, 0.252], [4.04, 9.909, 4.559], [1.91, 10.54, 8.458], [3.998, 1.918, 7.309]], "Zn": [[1.404, 1.046, 3.461], [9.345, 9.804, 3.797], [1.152, 7.257, 6.417], [8.632, 7.699, 1.765], [2.04, 4.059, 2.097], [9.11, 8.497, 6.536], [2.039, 4.165, 4.802], [3.579, 8.276, 7.505], [9.361, 7.393, 9.932]]}}, "run_times": ["melt and quench on the learned potential PET-MAD-S 1.6 (with VASP's single points, to correct its pressure), 6 runs (98 to 103 atoms): 2,475 to 3,972 s each on 16 vCPUs (AMD EPYC, Intel Xeon).", "r²SCAN+rVV10 relaxation in VASP, 6 runs (98 to 103 atoms): 643 to 22,260 s each on 16 vCPUs (AMD EPYC).", "r²SCAN response to a field in VASP, 4 runs (98 to 103 atoms): 2,165 to 3,510 s each on 16 vCPUs (AMD EPYC).", "r²SCAN+rVV10 force constants in VASP, 4 runs (98 to 103 atoms): 1,606 to 7,822 s each on 16 vCPUs (AMD EPYC, Intel Xeon).", "r²SCAN+rVV10 elastic constants in VASP, 6 runs (98 to 103 atoms): 2,571 to 11,057 s each on 16 vCPUs (AMD EPYC, Intel Xeon).", "HSE06 levels in VASP, 4 runs (98 to 103 atoms): 330 to 600 s each on 16 vCPUs (AMD EPYC).", "r²SCAN optical spectrum in VASP, 4 runs (98 to 103 atoms): 1,952 to 3,161 s each on 16 vCPUs (AMD EPYC)."]}